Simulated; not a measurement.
{"formula": "Y2CuAuO4", "space_group": "P-6m2", "property": "lattice thermal conductivity", "of": {"temperature_K": 600}, "method": {"name": "the phonons' Boltzmann equation with three-phonon, four-phonon and isotope scattering, and wave-like tunnelling between branches, on forces from r²SCAN", "program": "The DFT code, phono3py 4.13 and FourPhonon 1.3, with our own scripts for the force constants", "known_error": "In our test of r²SCAN near 300 K on 7 crystals with such strongly damped phonons, it was typically a factor of 1.4 from the measured value, and mostly too low."}, "notes": ["Cu and Au are ordered here on sites with like surroundings, over which a real sample may mix them at random. The conductivity is the ordered model's. Scattering by disorder is left out, so the disordered alloy's may be several times lower, above all where it mixes unlike masses.", "The conductivity is a mean over directions, for the perfect lattice as it is at 0 K, whether or not that survives to this temperature.", "The force constants were fitted to the forces in 108 randomly displaced supercells, with Born charges found by perturbation theory with r²SCAN.", "The strongest bonds set the cubic forces' share, which says little of a loosely held atom.", "The carriers' medians are weighted by the heat that each mode carries, and that of the free path needn't be the product of the other two. These medians follow whichever modes still carry the heat, so more scattering can raise them.", "Branches are counted from the lowest at each wavevector.", "The phonons' mesh has 1,445 wavevectors, and a listed mode's share of the heat is that of all its equivalent wavevectors together. The modes nearest Γ also stand for the longer waves that the mesh misses, so their shares, and those of the lowest frequencies, depend on the mesh. The four-phonon rates are sampled at random, so the lifetime and share of a mode that is scattered mostly that way can be far off.", "Tunnelling between branches is in the conductivity, and is left out of the shares of the heat and of the medians.", "An element's sites are numbered in the order in which the structure lists them.", "Wavevectors q are in the reciprocal axes of the conventional cell.", "The values leave out spin–orbit coupling.", "The remaining notes are on the crystal's structure and ground state.", "r²SCAN binds monovalent Cu in oxides too weakly against divalent Cu and the metal, by about 0.1 eV for each Cu atom in our test against measurement. So it makes Cu₂O unstable against CuO and Cu, though the real one is stable.", "r²SCAN puts Cu's and Ag's filled d levels too high, so such a compound's gap is typically 0.8 to 1.5 eV too narrow, and can close."], "caution": "Some of these results are doubtful; see the notes after them.", "structure": {"cell": {"a": 3.545, "c": 11.691}, "sites": [["Y", "2g", 0, 0, 0.2421], ["Cu", "1c", "1/3", "2/3", 0], ["Au", "1f", "2/3", "1/3", 0.5], ["O", "2h", "1/3", "2/3", 0.1546], ["O", "2i", "2/3", "1/3", 0.3272]], "relaxed_in": "r²SCAN", "starting_structure": "a calculated one from the Open Quantum Materials Database"}, "values": {"conductivity_W_per_m_K": 4.7, "conductivity_by_axis_W_per_m_K": {"a": 4.8, "b": 4.8, "c": 4.7}, "isotopically_pure_conductivity_W_per_m_K": 4.7, "conductivity_in_100_nm_grains_W_per_m_K": 3.4, "conductivity_by_axis_within_one_100_nm_grain_W_per_m_K": {"a": 3.5, "b": 3.5, "c": 3.1}, "frequency_below_which_heat_is_carried_in_100_nm_grains_cm-1": {"50%": 74, "90%": 227}, "percent_of_heat_by_the_lowest_three_branches_in_100_nm_grains": 35, "lattice_thermal_diffusivity_mm2_per_s": 1.9, "isochoric_heat_capacity_MJ_per_m3_K": 2.46, "heat_carriers": {"median_free_path_nm": 29, "median_speed_km_per_s": 2.8, "median_lifetime_ps": 10, "percent_of_heat_capacity_that_carries_half_the_heat": 1.2}, "frequency_below_which_heat_is_carried_cm-1": {"50%": 50, "90%": 196}, "percent_of_heat_by_frequency_cm-1": {"0 to 50": 50, "50 to 100": 22, "100 to 150": 9, "150 to 200": 9, "200 to 250": 4, "250 to 300": 1, "over 300": 4}, "percent_of_heat_by_branch": {"1": 19, "2": 22, "3": 6, "4": 13, "5": 10, "6": 4, "7 to 24": 26}, "modes_that_carry_the_most_heat": [{"branch": 2, "at": "q = (1/17, 0, 1/5)", "equivalent_wavevectors": 12, "frequency_cm-1": 26, "speed_km_per_s": 2.9, "lifetime_ps": 56, "percent_of_heat": 4.4}, {"branch": 2, "at": "q = (1/17, 0, 0)", "equivalent_wavevectors": 6, "frequency_cm-1": 18, "speed_km_per_s": 2.7, "lifetime_ps": 100, "percent_of_heat": 4.2}, {"branch": 1, "at": "q = (1/17, 0, 1/5)", "equivalent_wavevectors": 12, "frequency_cm-1": 20, "speed_km_per_s": 2.7, "lifetime_ps": 58, "percent_of_heat": 3.9}, {"branch": 2, "at": "q = (1/17, 1/17, 1/5)", "equivalent_wavevectors": 12, "frequency_cm-1": 33, "speed_km_per_s": 3.3, "lifetime_ps": 43, "percent_of_heat": 3.6}, {"branch": 4, "at": "q = (1/17, 0, 1/5)", "equivalent_wavevectors": 12, "frequency_cm-1": 42, "speed_km_per_s": 4.5, "lifetime_ps": 16, "percent_of_heat": 2.9}, {"branch": 1, "at": "q = (2/17, 0, 1/5)", "equivalent_wavevectors": 12, "frequency_cm-1": 34, "speed_km_per_s": 3.7, "lifetime_ps": 27, "percent_of_heat": 2.7}, {"branch": 5, "at": "q = (0, 0, 1/5)", "equivalent_wavevectors": 2, "frequency_cm-1": 38, "speed_km_per_s": 6.5, "lifetime_ps": 32, "percent_of_heat": 2.4}, {"branch": 1, "at": "q = (1/17, 0, 2/5)", "equivalent_wavevectors": 12, "frequency_cm-1": 25, "speed_km_per_s": 2.4, "lifetime_ps": 46, "percent_of_heat": 2.0}], "heat_capacity_weighted_anharmonic_linewidth_percent_of_frequency": 4.7, "cubic_forces_at_classical_thermal_displacements_percent_of_harmonic": 27, "four_phonon_percent_of_heat_carrying_phonons_scattering": 22, "tunnelling_percent_of_conductivity": 5}, "ground_state": {"method": "r²SCAN", "program": "dft", "energy_above_hull_meV_per_atom": 95, "magnetic_order": "none"}, "notes_on_the_results": {"notes": ["The conductivity would be 35% higher without four-phonon scattering, and 1% lower in the relaxation-time approximation.", "Our own correction for the longest sound waves, which phono3py's mesh samples poorly, gives 9% of the conductivity.", "The grains' walls are taken to scatter every phonon. The conductivity in grains includes 0.26 W/(m K) of tunnelling, which was calculated again with the walls' scattering added to the modes' widths. The values by axis within one grain include tunnelling.", "Tunnelling isn't calculated again for the mean values without four-phonon scattering and with one isotope of each element, but is held at 0.26 W/(m K).", "By the fitted force constants, the lowest optical mode at Γ is 36 cm⁻¹, moving the atoms mostly perpendicular to c, with 74% of its kinetic energy on Y and 26% on O (13% on O2 and 13% on O1); and the lowest mode of the waves that double the cell, at A, is 20 cm⁻¹, moving the atoms mostly perpendicular to c, with 49% of its kinetic energy on Au, 38% on Y and 13% on O. Under 40 cm⁻¹ the fit can be off by tens of cm⁻¹, and can hide a weak instability. A mode can be low because its atoms are heavy, so these shares needn't show which atom is held most loosely.", "At 600 K its phonons are strongly damped. Heat then also shifts their frequencies, which is left out, and can change the value by a third or more.", "A separate calculation of its harmonic spectrum, by frozen waves, found no imaginary mode at its own wavevectors."]}, "run_times": {"this_property": ["Drawing of randomly displaced supercells: 1 s on 4 vCPUs (AMD EPYC).", "r²SCAN single point, 110 runs: from 7 s (24 atoms, 4 k-points) to 20 s (32 atoms, 8 k-points) on 4 vCPUs (AMD EPYC), summing to 25 min.", "r²SCAN single point, 2 runs (40 atoms, 12 k-points): 9 to 10 s each on 16 vCPUs (AMD EPYC).", "r²SCAN DFPT permittivity and Born charges with their ground state (8 atoms, 192 k-points, further k-points of its own for the field's response): 12 s on 16 vCPUs (AMD EPYC).", "phono3py and FourPhonon, phonon Boltzmann transport with three-phonon scattering and randomly sampled four-phonon processes, after a fit of force constants to given forces (8 atoms, 1,445 three-phonon q-points): 2.6 min on 16 vCPUs (AMD EPYC).", "Together these used 2.5 vCPU-hours."]}}